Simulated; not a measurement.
{"fragment": "SiBr2I2", "formula": "SiBr2I2", "face": "hexagonal MoSi₂(10-11)", "about": "Part of a network of reactions for the thermal atomic layer deposition of MoSi2 on itself. The slab was cut from the crystal at rev-vdW-DF2's lattice (a = 4.612, c = 6.600 Å), and is 6.8 Å thick, with its lowest 45% of atoms held and Si outermost. In rev-vdW-DF2 it had the lowest surface energy, by only 0.7%, of 24 endings of 6 low-index faces that aren't polar, each in its smallest cell, at chemical potentials midway between those of the film's equilibria with its two neighbouring solids. In rev-vdW-DF2's tests of this slab with Cl, CO and an adatom, a finer k-mesh than the energies' moved an energy of adsorption by up to 0.02 eV (1.5%), a wider cell (where the site was the same) by 0.02 eV (1.3%), and more held layers by 0.03 eV (2.0%), where the percentages are of those energies' mean size. The solid MoSi2 of a cycle's reactions is the usual form, against which this one's static energy is +0.028 eV an atom in rev-vdW-DF2. The film is taken to be this form of the crystal, though it may grow in another, or be amorphous.", "method": "Plane-wave PAW DFT. rev-vdW-DF2 made the structures and vibrations, from starts that learned potentials proposed, and r²SCAN+rVV10, optB88-vdW and RPBE are single points on those structures. optB88-vdW is close kin to rev-vdW-DF2, so their agreement shows little, and RPBE has no dispersion, so it binds large fragments too weakly. A star marks what is adsorbed. Each fragment is alone in its cell on a clean face, where a film that grows is crowded and rough. Energies are electronic, with no zero-point energy unless they say so. The slab is Mo18Si42, with its lowest 27 atoms held, in a cell of 1.07 nm² by 25 Å, with a dipole correction. Its k-mesh is 2×2 shifted for structures and 3×3 for energies, which are extrapolated from a Gaussian smearing of 0.2 eV. Each energy had a search for lower electronic states. rev-vdW-DF2's also tested for a magnet, and the other methods have spin only where it found one. Free molecules and solids were relaxed in rev-vdW-DF2 too, in cells and meshes of their own, and each method has one cutoff for them and the slab. Atoms count as bonded within 1.22 times the sum of their covalent radii plus 0.1 Å, and hollows of different stacking aren't told apart. Wavenumbers are with the slab held still, so by the reduced mass the stretch of a bond to one of its atoms is too low, by up to about half where that atom is much the lighter.", "search": "The learned potential PET-MAD relaxed 112 starts, which were made by bringing the free molecule down onto the face, so a form that lies behind a barrier isn't among them. It then tried 96 changes to the lowest. Another learned potential relaxed 144 more starts. DFT relaxed 5 of the proposed structures.", "known_errors": ["Against 9 binding energies of H, O and small molecules on Ru, Rh and Ir, derived from measurements, the mean absolute error was 0.33 eV (29% of the mean size) in rev-vdW-DF2, 0.49 (43%) in r²SCAN+rVV10, 0.33 (29%) in optB88-vdW and 0.29 (25%) in RPBE. In rev-vdW-DF2, all of them were too strong. RPBE's error is mostly that of NH₃ and two alkanes, which it binds too weakly or not at all. In rev-vdW-DF2, 7 differences between them of over 0.2 eV (0.61 on average) were 25% off, and 100% had the right sign. So rev-vdW-DF2 missed our pass mark (0.2 eV and 25%, with differences under 50% off and 85% right in sign). Trends between faces are barely tested. No measured case had a halogen, a precursor or a large ligand, or was on Mo or a compound.", "A random 75 early fragments were searched again, about three times as hard and from another seed. In rev-vdW-DF2 that found a state over 0.1 eV lower (3% of a mean formation energy) in 6 of them, by at most 0.8 eV. The larger ones among them had had about 50 to 65 starts on PET-MAD, where later ones have 112."], "adsorption_energy_eV": {"reaction": "SiBr2I2(g) → SiBr2I2*", "rev-vdW-DF2": -0.68, "r²SCAN+rVV10": -0.69, "optB88-vdW": -0.81, "RPBE": 0.31, "range": "1.12 eV, 180% of their mean size (0.13 eV without RPBE)", "signs": "differ, but only by RPBE's"}, "formation_energy_eV": {"reaction": "2 HBr(g) + SiH4(g) + 2 HI(g) → SiBr2I2* + 4 H2(g)", "rev-vdW-DF2": -3.5, "r²SCAN+rVV10": -3.62, "optB88-vdW": -3.71, "RPBE": -2.16, "range": "1.55 eV, 48% of their mean size (0.21 eV without RPBE)", "signs": "agree"}, "desorption": {"about": "Whole, by detailed balance with an ideal gas, assuming that every collision sticks with no barrier, on 15 sites a nm². It may react sooner. The adsorbate's atoms vibrate harmonically on a rigid slab, with imaginary modes and those under 50 cm⁻¹ raised to that, which understates the entropy of what is loosely bound.", "°C": [200, 300, 400], "rev-vdW-DF2_zero_point_change_on_adsorbing_eV": 0.02, "free_energy_of_adsorption_at_10_Pa_eV": {"rev-vdW-DF2": [0.7, 0.97, 1.24], "r²SCAN+rVV10": [0.69, 0.97, 1.24], "optB88-vdW": [0.57, 0.85, 1.12]}, "log10_rate_constant_per_s": {"rev-vdW-DF2": [11.0, 12.1, 12.8], "r²SCAN+rVV10": [11.0, 12.0, 12.8], "optB88-vdW": [9.7, 11.0, 11.9], "range": [1.3, 1.1, 0.9]}, "unbound_at_this_structure_or_too_weakly_bound_for_a_rate_in": ["RPBE"]}, "in_rev-vdW-DF2": {"bonded": "no bond to the slab", "bonds_to_the_slab_Å": "none, and the nearest contact is 3.48 Å", "own_bonds_Å": {"Br1–Si2": 2.22, "Si2–Br3": 2.22, "Si2–I4": 2.47, "Si2–I5": 2.45}, "bader_charge_e": 0.01, "bader_charges_e": {"Br1": -0.62, "Si2": 2.05, "Br3": -0.62, "I4": -0.39, "I5": -0.41}, "work_function_eV": {"clean": 5.07, "with_it": 4.86}, "largest_move_of_a_slab_atom_Å": 0.01, "wavenumbers_cm-1": "11 11 16 20 24 26 65 68 102 103 106 187 376 423 455", "poses_and_their_eV_above_it_on_the_structures_mesh": [["no bond to the slab", 0.0], ["no bond to the slab", 0.03], ["no bond to the slab", 0.05]], "structure_Å": "Br1 0.00 0.00 5.94; Si2 -0.30 0.20 3.76; Br3 -1.91 1.67 3.36; I4 1.79 1.01 2.73; I5 -0.90 -1.97 2.79"}, "run_times": ["a search for a fragment's poses with the learned potential PET-MAD (65 atoms): 293 s on 16 vCPUs (AMD EPYC).", "relaxations with a learned potential, and not DFT (65 atoms): 11 s on one shared H100.", "rev-vdW-DF2 relaxation of a slab, 6 runs (60 to 65 atoms): 35 to 142 s each on 16 vCPUs (AMD EPYC, Intel Xeon).", "rev-vdW-DF2 single point on a slab, with a search for lower electronic states, 3 runs (60 to 65 atoms): 21 to 159 s each on 16 vCPUs (AMD EPYC, Intel Xeon).", "r²SCAN+rVV10 single point on a slab, with a search for lower electronic states, 2 runs (60 to 65 atoms): 92 to 94 s each on 16 vCPUs (AMD EPYC, Intel Xeon).", "optB88-vdW single point on a slab, with a search for lower electronic states, 2 runs (60 to 65 atoms): 38 to 43 s each on 16 vCPUs (AMD EPYC, Intel Xeon).", "RPBE single point on a slab, with a search for lower electronic states, 2 runs (60 to 65 atoms): 21 to 33 s each on 16 vCPUs (AMD EPYC, Intel Xeon).", "rev-vdW-DF2 force constants of an adsorbate by finite differences in the DFT code (65 atoms): 288 s on 16 vCPUs (AMD EPYC)."]}